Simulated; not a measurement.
{"material": "amorphous In₆₂Ge₁₈Sn₁₃Zn₇ oxide", "family": "amorphous oxide semiconductors", "design": {"base": "In", "second": "Sn", "second_percent": 13, "third": "Zn", "third_percent": 7, "fourth": "Ge", "fourth_percent": 18}, "nominal_atomic_percent": {"Ge": 6.87, "In": 23.66, "O": 61.83, "Sn": 4.96, "Zn": 2.67}, "method": "The learned potential PET-MAD-S 1.6 cooled 6 melts of about 101 atoms (starting temperature 3000 to 3600 K) at 66 to 200 K/ps, with its pressure corrected to DFT's, to 45% of their starting temperature, and then to 300 K in a few ps. r²SCAN+rVV10 then relaxed each glass's atoms and volume at 0 K. Springs kept the hot anions from pairing. So fast a quench leaves more disorder than a real glass has, and the composition may really crystallise or unmix. VASP then calculated the cells in r²SCAN+rVV10 at one k-point, without spin. A cell counts as relaxed if no force is over 0.15 eV/Å. A learned potential proposes how the ions follow a strain or a field, and directions in which it slides are pinned. That can leave one cell's modulus a fifth too high. The moduli are Voigt's averages, an upper bound. Neighbours are counted within 1.32 times the cation's usual distance to its three nearest anions, and their means are over the cations. The mean bond length averages each kind of bond's median. The formation energy is from the elements' crystals and molecules, whose runs had their own cutoff and k-meshes, with no correction. The electrons' responses are plain r²SCAN's. ε∞ is from our DFT code, by perturbation theory on a 3×3×3 mesh, with the cells as VASP had relaxed them. The ions' part of κ is VASP's, with Born charges from a finite field at one k-point. The spectrum is VASP's, of independent electrons on a 3×3×3 mesh, with the empty bands raised by HSE06's shift. Tauc's line is fitted where α is 30,000 to 200,000 per cm, and no gap is given where it ends well below the cells' lowest transitions. The index is at 633 nm, from our DFT code's ε∞, with that spectrum's dispersion.", "check_against_measurements": {"summary": "Against measurements on dense films and bulk glasses of oxides and oxynitrides, this method's mean error, and its root-mean-square error in a change, were: density 1% low and 5% (45 cases); Young's modulus 18% low and 21% (29 cases); index 1% high and 3% (34 cases); dielectric constant κ 3% low and 37% (76 cases); Tauc gap 13% low and 23% (31 cases, and 1 with no value). Over amorphous materials of all sorts, they were 1% high and 2% for 50 bond lengths, and 1% high and 13% for 53 coordination numbers. No formation energy or thermal conductivity was compared. Those cases had ε∞ from VASP's finite field at one k-point, so the index and κ with our DFT code's ε∞ haven't been compared with measurements.", "properties": {"density": {"bar": "met", "least_change_taken_as_resolved": "12%"}, "Young's modulus": {"bar": "missed, with an error in a change of 21% (23% among films), against a bar of 11% and 64% for predicting no change", "least_change_taken_as_resolved": "26%"}, "refractive index": {"bar": "missed, with an error in a change of 4.1% among films, against a bar of 3.5% and 19% for predicting no change", "least_change_taken_as_resolved": "7%"}, "dielectric constant κ": {"bar": "missed, with an error in a change of 37% (45% among films), against a bar of 15% and 90% for predicting no change", "least_change_taken_as_resolved": "57%"}, "mean bond length": {"bar": "missed, with an error in a change of 2.7% among films, against a bar of 2% and 22% for predicting no change", "least_change_taken_as_resolved": "4%"}, "mean coordination number": {"bar": "missed, with an error in a change of 13% (15% among films), against a bar of 10% and 69% for predicting no change", "least_change_taken_as_resolved": "17%"}}}, "density_g_per_cm3": {"mean": 6.362, "standard_error": 0.026, "cells": 6}, "youngs_modulus_gpa": {"mean": 103.735, "standard_error": 1.965, "cells": 6}, "refractive_index": {"mean": 2.101, "standard_error": 0.008, "cells": 4}, "static_dielectric_constant": {"mean": 15.063, "standard_error": 0.688, "cells": 4}, "mean_coordination": {"mean": 5.362, "standard_error": 0.037, "cells": 6}, "mean_bond_length_angstrom": {"mean": 2.084, "standard_error": 0.003, "cells": 6}, "formation_energy_ev_per_atom": {"mean": -1.767, "standard_error": 0.005, "cells": 6}, "reuss_lower_bound_on_youngs_modulus_gpa": 93.689, "neighbours": {"Ge": {"O": {"number": 4.357, "median_distance_angstrom": 1.787}}, "In": {"O": {"number": 5.667, "median_distance_angstrom": 2.163}}, "O": {"Ge": {"number": 0.487, "median_distance_angstrom": 1.787}, "In": {"number": 2.17, "median_distance_angstrom": 2.163}, "Sn": {"number": 0.463, "median_distance_angstrom": 2.053}, "Zn": {"number": 0.189, "median_distance_angstrom": 2.008}}, "Sn": {"O": {"number": 5.8, "median_distance_angstrom": 2.053}}, "Zn": {"O": {"number": 4.438, "median_distance_angstrom": 2.008}}}, "notes_on_the_results": {"remarks": ["1 of the 6 melts showed Bragg peaks at first, and ended amorphous only when cooled again, faster.", "HSE06's highest filled and lowest empty levels at Γ, which may be a defect's, lie 2.52, 2.48, 2.38, 2.43 eV apart in the cells. It puts the six levels on each side of the gap 1.13 eV further apart, on average, than r²SCAN does.", "No Tauc gap is given, since the fitted line ends below the cells' lowest transitions.", "The cells' own indices are 2.119, 2.094, 2.107, 2.082, and those cells' mean density is 6.365 g/cm³."]}, "run_times": ["r²SCAN response to a field in our DFT code, 4 runs (100 to 102 atoms): 29 to 34 s each on one H100."]}